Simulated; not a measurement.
{"formula": "CsFe2AuBr8", "space_group": "C2/m", "property": "effective masses", "method": {"name": "r²SCAN+U+rVV10 without spin–orbit coupling or phonons, as the bare bands' conductivity masses, averaged over each edge's carriers at 300 K", "program": "The DFT code and BoltzTraP2 26.3.1"}, "notes": ["A carrier's mass is the harmonic mean over directions.", "The distance to the next band is the least at one k-point, among the states within 0.1 eV of the edge.", "Spin–orbit coupling on its heavy atoms can change the masses markedly.", "The moments are held in their order, which a real crystal may have lost at 300 K. Another order, even of nearly the same energy, can halve or double a heavy mass.", "Values are capped at 50 mₑ. A heavier mass is only rough, and the interpolation's noise can make it far too light.", "These masses can depend strongly on the U, and with the same U two codes differed by a quarter in one of our tests. Real carriers in such a crystal may hop as small polarons, which are left out.", "The remaining notes are on the crystal's structure and ground state.", "In our tests on five chlorides and bromides, the gap in r²SCAN with a U was up to 1.5 eV too narrow.", "With spin–orbit coupling a gap in r²SCAN+U+rVV10 is usually too narrow, so it needn't be nearer the real one than the gap without.", "r²SCAN+U+rVV10 can choose the wrong magnetic order, or give one to a crystal that really has none."], "caution": "Some of these results are doubtful; see the notes after them.", "structure": {"cell": {"a": 10.229, "b": 8.647, "c": 9.82, "beta": 107.84}, "sites": [["Cs", "2a", 0, 0, 0], ["Fe", "4i", 0.4073, 0, 0.7154], ["Au", "2c", 0, 0, 0.5], ["Br", "4i", 0.2342, 0, 0.4809], ["Br", "4i", 0.3123, 0, 0.9028], ["Br", "8j", 0.0469, 0.2829, 0.727]], "relaxed_in": "r²SCAN+U+rVV10 (U = 2.5 eV on Fe)", "starting_structure": "a calculated one from the Alexandria database"}, "values": {"electron_mass_mₑ": 13, "electron_masses_by_direction_mₑ": {"along b": 8.0, "at 8° from [10−1]": 16, "at 11° from [101]": 22}, "electron_density_of_states_mass_mₑ": 9.8, "effective_density_of_conduction_states_at_300_K_per_cm3": 7.7e+20, "distance_to_the_next_conduction_band_of_its_spin_eV": 0.0, "hole_mass_mₑ": 3.9, "hole_masses_by_direction_mₑ": {"along b": 1.5, "along c": 11, "normal to the bc plane": "over 50"}, "hole_density_of_states_mass_mₑ": 5.2, "effective_density_of_valence_states_at_300_K_per_cm3": 3e+20, "distance_to_the_next_valence_band_of_its_spin_eV": 0.14}, "ground_state": {"method": "r²SCAN+U+rVV10", "program": "dft", "energy_above_hull_meV_per_atom": 103, "magnetic_order": "antiferromagnetic"}, "notes_on_the_results": {"notes": ["Holes: 1.49 mₑ along b, 11.3 along c and 97 normal to the bc plane, with a harmonic mean of 3.88. Their density-of-states mass, with all bands and valleys, is 5.21 mₑ. At the edge's own wavevector, the next band of its spin lies 0.17 eV lower. Among the states within 0.1 eV of the edge, that vertical distance falls to about 0.14 eV.", "The magnetic cell is twice as large as the crystal's primitive cell. That folds the bands, so the next band can be the same one, brought from another wavevector.", "A check of the slopes at some points suggests that the interpolation makes the electrons about 11% too heavy."], "on_the_method": {"known_error": "We have no test on magnets or on bands as narrow as its electrons' and holes', whose masses depend strongly on the functional and the U, and whose real carriers often hop as small polarons."}}, "run_times": {"this_property": ["r²SCAN+U+rVV10 single point with band energies, 5 runs (24 atoms, 60 k-points, spin-polarised): from 24 s (bands at 26 k-points) to 5.4 min (bands at 320 k-points) on 16 vCPUs, summing to 9.6 min.", "BoltzTraP2, band interpolation and Boltzmann transport (24 atoms, 26 bands, 213 irreducible k-points): 4 s on 4 vCPUs (AMD EPYC).", "Together these used 2.6 vCPU-hours."]}}